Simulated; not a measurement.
{"material": "amorphous SiO₂/largely crystalline HfO₂ with an oxide layer of 75% Zr and 25% Sr", "family": "dipole layers between amorphous silica and largely crystalline hafnia", "design": {"dopant": "Sr", "codopant": "Zr", "share": 75}, "added_cations_1e14_per_cm2": {"Sr": 1.81, "Zr": 5.44}, "method": "Learned potentials made this structure. NEP89 quenched the two films, and PET-MAD relaxed them, and then, with every mass set to 25 u, melted the middle of the stack at 5000 K, held it at 3200 K for 4.5 ps, cooled it to 1400 K in 9 ps and then to 100 K, and relaxed it. r²SCAN at 500 eV (PAW, Γ point, dipole correction) then relaxed it for up to 12 steps, towards 0.12 eV/Å. Atoms tagged 0 stayed where the potentials put them, and those tagged 2 moved as one body. The undoped stacks' and crystalline oxides' values were calculated beforehand in the DFT code, with the same PAW files. A threshold shift is the vacuum step of a blank, which is the same stack with a layer of HfO₂, less this stack's.", "check_against_measurements": "This method missed its check: for six elements, differences between mean shifts were 0.32 V off, where 0.25 was allowed and predicting no change gives 0.44. That supports a large change's direction, and not its size. The other quantities are unchecked. Measured with Sr alone, in other stacks: the most negative of five caps of unknown dose (Kirsch et al., Applied Physics Letters, 2008), whose shifts were 0.25 to 0.6 V in size (Sivasubramani et al., VLSI Symposium 2007). No measured shift was compared for Zr.", "limits": "There is no silicon channel, gate metal or fixed charge, and the layer was put at the interface by hand. The potentials have no explicit long-range electrostatics. PET-MAD's energies favour large dipoles more than r²SCAN's do, so it probably exaggerates differences between layers. The slab's free faces can set its gap. The melt's height is fixed by an assumed volume for each oxide, which the added thickness mostly repeats.", "note": "This is one small glass. Its step scatters from glass to glass by 0.6 to 1.2 V, depending on the layer, so only the mean of many is a prediction. A state's shares are as the DFT code divides it among the atoms, and another division would give other shares.", "zero_of_the_shifts": "The blank only adds HfO₂ to HfO₂, which should shift nothing, yet its vacuum step lies 0.26 ± 0.05 V from that of the stack with no layer, for an unknown cause. So the zero of these shifts is unsure by about that much, and those from the blank were mostly more negative than the measured ones.", "threshold_shift_of_all_cells_V": {"mean": -0.429, "standard_error": 0.064, "cells": 127, "mean_from_the_stack_with_no_layer": -0.161}, "r2SCAN": {"vacuum_step_hafnia_less_silica_eV": -1.412, "slab_gap_eV": 3.996, "highest_filled_state_shares": {"O": 0.95, "Si": 0.0, "Hf": 0.02, "Zr": 0.03, "Sr": 0.0}, "lowest_empty_state_shares": {"O": 0.36, "Si": 0.01, "Hf": 0.02, "Zr": 0.6, "Sr": 0.01}, "threshold_shift_V": 0.644, "largest_force_left_eV_per_angstrom": 0.804, "dopants": {"Sr": {"effective_coordination_number": 6.41, "oxygen_bond_angstrom": 2.609, "share_of_its_oxygens_on_Si": 0.38, "share_of_its_oxygens_on_Hf": 0.54}, "Zr": {"effective_coordination_number": 5.39, "oxygen_bond_angstrom": 2.089, "share_of_its_oxygens_on_Si": 0.32, "share_of_its_oxygens_on_Hf": 0.56}}, "Si_O_Si_bridges": 45, "oxygens_on_one_Si": 7, "O_O_bonds": 0}, "structure_from_the_learned_potentials": {"cell_angstrom": [10.5, 10.5, 29.0], "elements": "O Si Si O O Si Si O O Si O O O O O O Si Si O O O O O Si O O O O O Si O O Si Si Si O O O O O Si O Si O O Si O Si O O O O O O Si Si Si O Si O Si O O O O O Si Si Si O O O O O Hf O O O O O Hf O Hf O Hf O O O O Hf O O O O O Hf O Hf Hf O Hf O O Hf Hf O O O O Hf O O Hf O O Hf Hf O Hf Hf O Hf Hf O O O Hf O O O O Hf O Hf O O Hf Hf O O O O O O Zr O O Sr O O O Zr O O Zr Zr O O Sr O O O O Zr Zr O", "tags": "1000100101101101111100110000111110100111001011001001100111001011001001112222122121212212112222211222212112121122122112121111112121122112221111111111111111111111111111", "positions_angstrom": [[3.739, 6.59, 10.377], [0.858, 0.258, 6.48], [0.683, 7.931, 6.132], [0.767, 7.976, 7.762], [7.716, 4.906, 14.83], [5.648, 7.048, 6.387], [1.409, 3.101, 6.545], [3.53, 5.442, 12.737], [6.904, 7.275, 5.334], [1.753, 1.56, 12.149], [0.178, 9.27, 12.106], [8.52, 2.298, 8.008], [5.928, 10.207, 11.842], [6.204, 6.721, 18.246], [2.857, 6.079, 7.852], [2.362, 0.035, 12.053], [3.626, 5.238, 14.357], [6.47, 1.278, 11.805], [9.451, 7.307, 10.997], [1.92, 8.876, 10.055], [10.346, 3.455, 6.287], [1.143, 9.414, 5.598], [7.929, 1.548, 12.578], [9.58, 8.902, 10.997], [4.306, 6.373, 5.731], [8.108, 4.556, 6.786], [7.948, 8.412, 7.419], [8.141, 2.042, 5.534], [8.206, 9.603, 11.374], [7.772, 2.686, 9.447], [8.023, 5.467, 12.118], [2.219, 7.723, 12.308], [3.594, 6.876, 11.977], [8.178, 8.204, 5.798], [6.717, 9.106, 10.941], [1.36, 10.481, 8.003], [1.685, 6.778, 5.604], [2.114, 2.293, 10.73], [6.345, 9.425, 9.405], [6.596, 8.31, 14.865], [8.206, 0.493, 6.088], [6.148, 6.028, 7.535], [8.766, 5.126, 13.563], [6.993, 0.261, 7.183], [2.388, 2.161, 13.487], [1.732, 9.11, 11.661], [1.627, 2.932, 8.132], [8.802, 3.104, 6.611], [9.97, 9.473, 9.54], [5.395, 8.51, 7.116], [6.852, 3.969, 9.037], [8.944, 2.959, 10.586], [3.737, 4.02, 9.317], [9.749, 0.4, 6.602], [2.838, 5.842, 6.258], [2.222, 3.386, 9.569], [8.073, 6.476, 10.844], [6.792, 7.487, 11.038], [6.639, 9.308, 7.851], [1.596, 1.596, 5.912], [9.231, 2.452, 12.123], [2.412, 4.269, 5.972], [4.655, 7.875, 12.653], [6.764, 1.664, 10.23], [9.667, 7.594, 5.609], [8.064, 9.692, 5.093], [3.057, 5.533, 9.363], [0.899, 9.18, 8.853], [7.376, 5.182, 8.103], [8.168, 6.0, 9.282], [0.105, 1.59, 12.21], [1.623, 4.9, 9.928], [4.628, 6.572, 22.095], [4.298, 8.321, 23.906], [3.15, 10.072, 23.48], [7.107, 4.822, 23.86], [8.63, 4.849, 20.111], [9.551, 8.325, 23.903], [7.15, 10.075, 21.901], [0.672, 8.334, 20.197], [0.486, 1.322, 22.374], [3.524, 1.525, 16.606], [5.742, 4.821, 22.382], [8.505, 8.424, 19.9], [3.152, 3.072, 23.478], [1.855, 4.827, 23.856], [8.775, 1.783, 16.253], [7.156, 6.566, 21.899], [6.057, 2.784, 18.151], [7.365, 10.191, 19.692], [4.626, 3.072, 22.087], [4.624, 10.075, 22.096], [9.877, 6.576, 22.09], [1.853, 1.322, 23.846], [9.55, 4.827, 23.907], [2.021, 10.052, 19.784], [3.221, 8.385, 20.07], [8.406, 6.572, 23.483], [5.741, 1.324, 22.385], [9.548, 1.318, 23.902], [8.404, 3.073, 23.488], [3.325, 9.863, 18.066], [1.9, 3.076, 21.894], [1.882, 2.878, 19.772], [4.96, 4.775, 18.432], [7.156, 3.073, 21.902], [3.229, 1.236, 19.827], [9.876, 3.076, 22.098], [0.747, 1.24, 20.263], [9.904, 1.197, 17.791], [9.87, 10.072, 22.085], [7.109, 8.322, 23.852], [9.99, 4.904, 18.387], [1.9, 10.069, 21.893], [1.905, 6.572, 21.894], [7.44, 3.07, 19.75], [7.526, 6.618, 19.822], [4.295, 1.327, 23.906], [4.72, 8.302, 18.643], [3.152, 6.571, 23.481], [1.015, 4.841, 20.064], [4.583, 1.313, 18.336], [1.998, 6.742, 19.77], [5.874, 4.769, 16.658], [0.873, 6.793, 18.101], [8.785, 6.575, 18.171], [0.491, 4.826, 22.379], [3.667, 6.3, 18.726], [1.857, 8.324, 23.85], [0.552, 2.942, 18.213], [0.75, 10.016, 18.174], [8.404, 10.071, 23.482], [7.106, 1.326, 23.861], [9.877, 8.365, 18.309], [6.008, 8.304, 20.26], [4.297, 4.818, 23.901], [0.49, 8.326, 22.375], [5.738, 8.323, 22.382], [8.398, 3.689, 17.952], [5.835, 10.129, 18.357], [6.004, 4.789, 20.149], [8.625, 9.994, 17.882], [6.078, 1.366, 20.276], [6.18, 1.85, 15.38], [4.412, 1.864, 14.405], [2.191, 5.573, 15.009], [8.582, 1.417, 19.514], [8.382, 10.034, 15.223], [2.284, 8.376, 15.441], [9.905, 8.253, 16.234], [9.443, 3.647, 13.23], [2.312, 10.232, 16.282], [9.872, 6.225, 13.998], [4.842, 7.999, 16.63], [6.368, 6.684, 16.094], [7.308, 3.234, 16.206], [3.971, 3.764, 14.864], [4.775, 6.291, 14.828], [1.329, 3.206, 15.521], [3.87, 10.362, 14.704], [0.697, 0.859, 16.07], [10.428, 5.027, 16.429], [5.329, 2.042, 12.622], [4.494, 8.466, 14.584], [0.58, 6.736, 15.564], [3.497, 3.459, 18.698]]}, "structure_after_r2SCAN": {"cell_angstrom": [10.5, 10.5, 29.0], "elements": "O Si Si O O Si Si O O Si O O O O O O Si Si O O O O O Si O O O O O Si O O Si Si Si O O O O O Si O Si O O Si O Si O O O O O O Si Si Si O Si O Si O O O O O Si Si Si O O O O O Hf O O O O O Hf O Hf O Hf O O O O Hf O O O O O Hf O Hf Hf O Hf O O Hf Hf O O O O Hf O O Hf O O Hf Hf O Hf Hf O Hf Hf O O O Hf O O O O Hf O Hf O O Hf Hf O O O O O O Zr O O Sr O O O Zr O O Zr Zr O O Sr O O O O Zr Zr O", "tags": "1000100101101101111100110000111110100111001011001001100111001011001001112222122121212212112222211222212112121122122112121111112121122112221111111111111111111111111111", "positions_angstrom": [[3.888, 6.731, 10.063], [0.858, 0.258, 6.48], [0.683, 7.931, 6.132], [0.767, 7.976, 7.762], [8.051, 5.23, 14.559], [5.648, 7.048, 6.387], [1.409, 3.101, 6.545], [3.989, 5.706, 12.38], [6.904, 7.275, 5.334], [1.934, 1.621, 12.024], [0.279, 9.188, 12.135], [8.52, 2.298, 8.008], [6.153, 10.269, 11.956], [6.59, 7.107, 17.679], [2.857, 6.079, 7.852], [2.437, 0.075, 12.024], [4.077, 5.634, 14.009], [6.75, 1.293, 11.767], [9.714, 7.276, 10.756], [1.93, 8.865, 10.044], [10.346, 3.455, 6.287], [1.143, 9.414, 5.598], [8.24, 1.522, 12.504], [9.655, 8.856, 10.987], [4.306, 6.373, 5.731], [8.108, 4.556, 6.786], [7.948, 8.412, 7.419], [8.141, 2.042, 5.534], [8.234, 9.362, 11.475], [7.84, 2.725, 9.427], [8.281, 5.46, 11.887], [2.662, 7.901, 12.265], [3.954, 7.112, 11.62], [8.178, 8.204, 5.798], [6.665, 8.935, 10.967], [1.36, 10.481, 8.003], [1.685, 6.778, 5.604], [2.326, 2.223, 10.58], [6.356, 9.444, 9.435], [7.282, 8.569, 14.24], [8.206, 0.493, 6.088], [6.148, 6.028, 7.535], [9.105, 5.279, 13.29], [6.993, 0.261, 7.183], [2.635, 2.322, 13.27], [1.845, 9.141, 11.644], [1.627, 2.932, 8.132], [8.802, 3.104, 6.611], [10.012, 9.581, 9.59], [5.395, 8.51, 7.116], [6.852, 3.969, 9.037], [9.054, 3.04, 10.511], [3.856, 4.019, 9.172], [9.749, 0.4, 6.602], [2.838, 5.842, 6.258], [2.364, 3.373, 9.491], [8.348, 6.431, 10.6], [7.028, 7.345, 10.669], [6.639, 9.308, 7.851], [1.596, 1.596, 5.912], [9.444, 2.542, 12.01], [2.412, 4.269, 5.972], [5.125, 8.208, 11.898], [6.957, 1.606, 10.19], [9.667, 7.594, 5.609], [8.064, 9.692, 5.093], [3.172, 5.52, 9.302], [0.899, 9.18, 8.853], [7.376, 5.182, 8.103], [8.444, 5.886, 9.082], [0.296, 1.654, 12.094], [1.81, 4.862, 9.987], [5.048, 6.941, 21.534], [4.718, 8.69, 23.345], [3.569, 10.441, 22.92], [7.526, 5.191, 23.299], [8.997, 5.176, 19.604], [9.971, 8.694, 23.343], [7.569, 10.444, 21.34], [1.082, 8.709, 19.631], [0.905, 1.691, 21.813], [3.517, 1.947, 16.072], [6.162, 5.19, 21.821], [8.885, 8.751, 19.395], [3.572, 3.44, 22.917], [2.274, 5.196, 23.296], [8.912, 2.041, 15.74], [7.575, 6.935, 21.338], [6.345, 3.254, 17.748], [7.729, 10.552, 19.154], [5.045, 3.441, 21.526], [5.044, 10.444, 21.535], [10.296, 6.944, 21.53], [2.273, 1.691, 23.286], [9.97, 5.196, 23.346], [2.445, 10.447, 19.191], [3.623, 8.786, 19.482], [8.825, 6.941, 22.923], [6.16, 1.693, 21.824], [9.968, 1.687, 23.341], [8.823, 3.442, 22.928], [3.715, 10.185, 17.405], [2.32, 3.445, 21.333], [2.264, 3.237, 19.188], [5.272, 5.188, 17.926], [7.575, 3.442, 21.341], [3.647, 1.638, 19.072], [10.296, 3.445, 21.537], [1.184, 1.58, 19.729], [10.172, 1.508, 17.202], [10.29, 10.441, 21.524], [7.529, 8.691, 23.291], [10.355, 5.226, 17.901], [2.32, 10.438, 21.332], [2.324, 6.94, 21.333], [7.797, 3.422, 19.255], [7.886, 6.96, 19.287], [4.714, 1.696, 23.345], [5.115, 8.696, 18.028], [3.572, 6.94, 22.921], [1.4, 5.209, 19.516], [4.977, 1.661, 17.503], [2.388, 7.134, 19.198], [6.114, 5.17, 16.137], [1.22, 7.127, 17.556], [9.151, 6.881, 17.687], [0.911, 5.195, 21.818], [4.039, 6.766, 18.107], [2.276, 8.693, 23.29], [0.857, 3.237, 17.694], [1.131, 10.364, 17.594], [8.823, 10.44, 22.922], [7.526, 1.695, 23.3], [10.218, 8.69, 17.805], [6.382, 8.689, 19.676], [4.716, 5.187, 23.34], [0.909, 8.695, 21.815], [6.158, 8.692, 21.821], [8.703, 4.045, 17.423], [6.211, 10.525, 17.79], [6.365, 5.214, 19.63], [9.0, 10.324, 17.425], [6.513, 1.711, 19.754], [6.108, 2.056, 15.554], [4.598, 2.145, 14.175], [2.672, 5.977, 14.705], [8.96, 1.791, 18.971], [9.202, 10.283, 14.406], [2.114, 8.738, 15.022], [10.028, 8.42, 15.761], [9.676, 3.735, 13.093], [2.479, 10.481, 15.738], [10.249, 6.376, 13.534], [5.38, 8.454, 15.965], [6.883, 6.971, 15.607], [7.527, 3.493, 15.86], [4.399, 4.127, 14.425], [5.266, 6.75, 14.24], [1.774, 3.586, 15.234], [4.238, 10.55, 14.346], [0.807, 1.096, 15.443], [10.77, 5.289, 15.971], [5.724, 2.242, 12.52], [5.364, 8.938, 13.937], [0.898, 7.034, 15.118], [3.729, 3.979, 18.041]]}, "run_times": ["melt and quench of 2 cells with the learned potential PET-MAD, 64 runs (166 atoms): 2,000 to 5,212 s each on 4 vCPUs (AMD EPYC, Intel Xeon).", "r²SCAN relaxation, 128 runs (166 atoms): 101 to 847 s each on 16 vCPUs (AMD EPYC, Intel Xeon).", "HSE06 single point, 4 runs (166 atoms): 490 to 643 s each on 16 vCPUs (AMD EPYC)."]}